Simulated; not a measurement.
{"subject": "A step of wet etching: the Si–O bond of SiF₃–OSiH₃, attacked in water by H₃PO₄, with 4 further water molecules", "context": "The cluster is a free molecule that stands for one site of SiO₂, with no lattice to hold it. The etchant is met in hot phosphoric acid. Clusters and etchants are crossed systematically, so this needn't be a workable etch, and one step's rate isn't a film's etch rate.", "cluster_smiles": "F[Si:1](F)(F)[O:2][SiH3]", "etchant_smiles": "[OH:3]P(O)(O)=O", "numbered_atoms": "1 is the centre, 2 leaves it, and 3 or an atom like it attacks. Protons on N, O, S and halogens are free to move, so the names are of the starting forms.", "total_charge": 0, "method": {"search": "A learned potential (OrbMol-v2), with a correction for the solvent that we fitted to DFT, searched at random for the complexes, intermediates and saddles, with protons passing directly or by way of the other molecules. It kept only paths on which the named etchant breaks the named bond, though a water may bind the centre too, and which leave the cluster's other bonds whole. So an attack by another of the molecules, on another bond or on a capping group may be faster. Most of that search ran on a quicker network that we taught to copy the potential, which then refined the lowest. All structures are closed shells, so no path by way of radicals, or of the solid's own electrons and holes, was searched.", "structures_and_vibrations": "B3LYP-D4 in PySCF, in a C-PCM continuum of water with SMD's radii (but at least 2 Å for metals), then converged the lowest candidates, followed each saddle downhill to both its ends by relaxations in short steps, and gave the vibrations, by differences of its forces. Its basis is def2-SVP on H to F, and def2-TZVP on heavier atoms without the main groups' f functions, with diffuse functions on N, chalcogens and halogens. Every structure, vibration and energy here is from DFT or beyond. ", "energies": "Final energies are single points by PySCF, in the def2-TZVPD basis with density fitting, in SMD's continuum of water at 25 °C, with SMD18's radii for Br and I and at least 2 Å for each metal. Elements past Kr have def2's scalar-relativistic core potentials, and there is no other relativity, no spin–orbit coupling and no counterpoise correction. The second continuum is C-PCM, with 1.2 times the van der Waals radii (1.32 Å for H, and at least 2.4 Å for metals) and no surface tensions. The values in a vacuum are on the same structures. There most ions with two or more negative charges don't bind their last electrons, which only the basis holds in. CCSD(T) is a composite estimate of its basis limit in a vacuum, with ωB97M-V's solvation energy added: Hartree–Fock in quadruple zeta, MP2's correlation extrapolated from triple and quadruple zeta (both by PySCF), and Psi4's DLPNO-CCSD(T) less its local MP2 in triple zeta, with its normal cut-offs, but for a tight one on pairs and looser ones on triples. The bases are jun-cc-pV(n+d)Z for H, B to F and Al to Cl, cc-pwCVnZ for the d block, and aug-cc-pwCVnZ less its highest diffuse shell for the heavier p block, with core potentials from Cu on. The d block's outer cores and the heavier p block's d shells are correlated, and other cores are frozen. On 14 small reactions of ours, the local approximation was 0.014 eV (0.6% of their mean size) from canonical CCSD(T) on average, and at most 0.04 eV (3%), and bound every complex a little too weakly.", "charges_and_bond_orders": "Charges, Wiberg's bond orders (both in intrinsic atomic orbitals) and frontier levels are ωB97M-V's in SMD. Atoms are numbered by their lines in that point's own structure, and angles are in degrees.", "free_energies": "A free energy adds to each method's energy the zero-point and thermal terms of a rigid rotor and harmonic oscillator, with Grimme's free-rotor entropy for soft modes, at 1 mol/L. Each state is the lowest arrangement that was found for it, with no symmetry number or entropy of conformers, so values are for one bond. Changes of conformer and of hydrogen bonds, the moves of protons away from an intermediate's centre or within the reactants' and products' complexes, and a metal's uptake of water are all taken to be fast.", "barriers_and_rates": "The barrier is the largest rise in free energy along the path, from the separate reactants, their complex, or any intermediate that is reached before that rise's top. B3LYP-D4, with estimated thermal terms, judges which minima off the path are so reached. But where such a minimum seemed deep enough to raise the barrier, and its way in lay within about 30 kJ/mol of that top, ωB97M-V at 25 °C settles it for all methods. Every method's barrier is along the path that is lowest by ωB97M-V, which needn't be its own lowest. Rates are Eyring's, with no tunnelling or recrossing. The continuum is that of pure water at 25 °C at every temperature, which is a rough stand-in for a hot or concentrated bath, and its own entropy is counted in the energy. Bringing molecules together costs a gas's entropy here, so a barrier from the separate reactants probably grows too fast with temperature, by roughly 15 kJ/mol in 100 K, and these rates give no reliable activation energy."}, "known_errors": "These calculations missed their check against measurements, in every method. On 31 measured rates of molecules in water, ωB97M-V's barriers are 13 kJ/mol (17%) off on average, which is over a hundredfold in rate. It orders 49 of 53 clearly different pairs of molecules' rates rightly, but its differences are about as far off as the measured ones are large. Against 19 etch rates of Si, Ge and their compounds, each taken as one site's barrier, it's 27 kJ/mol (30%) off, and orders only 16 of 21 clear pairs rightly, so it doesn't predict selectivities. Its 22 activation energies are 30 kJ/mol (51%) too low on average. No molecule tested an oxidation, fluoride's attack on Si, or any bond of Si or Ge but Si–O, and nothing tested HfO₂, ZrO₂, a low-k film or any III–V compound but AlN. For Si–O bonds, ωB97M-V's barriers are 13 kJ/mol (19%) too high on average for four methylsiloxanes with H₃O⁺ and OH⁻, but 30 (30%) too low against six etch rates of silica. In our own tests, three new searches in place of the one, with an earlier and less thorough way of following them up, moved 102 barriers by 4 kJ/mol (6%) on average, 13 of them by over 10, and by at most 26. Converging and vibrating the structures again in a triple-zeta basis on every atom moved 21 smaller cases' barriers by 1.2 kJ/mol (1.4%) on average, and by at most 4. The forces leave out the grid's response. Adding it, on a finer grid, moved 34 structures' free energies by 0.3 kJ/mol on average (0.4% of a typical barrier), and by at most 3.", "separate_reactants": {"about": "The zero of every level is the cluster alone at 1 mol/L, and the etchant together with its waters at 1 mol/L, each in the continuum.", "cluster": {"centre": "Si2", "centre's_charge": 2.16, "centre's_neighbours": [{"atoms": "Si2–O5", "group": "O(Si), which leaves", "length_ang": 1.569, "bond_order": 0.81, "charge": -1.02, "hydrogen_bonds_accepted": 0}, {"atoms": "Si2–F1", "group": "F", "length_ang": 1.585, "bond_order": 0.66, "charge": -0.57, "hydrogen_bonds_accepted": 0, "angle_from_the_leaving_atom": 112}, {"atoms": "Si2–F3", "group": "F", "length_ang": 1.586, "bond_order": 0.66, "charge": -0.57, "hydrogen_bonds_accepted": 0, "angle_from_the_leaving_atom": 112}, {"atoms": "Si2–F4", "group": "F", "length_ang": 1.586, "bond_order": 0.66, "charge": -0.57, "hydrogen_bonds_accepted": 0, "angle_from_the_leaving_atom": 112}], "highest_filled_eV": -11.712, "lowest_empty_eV": 0.612}, "etchant_with_its_waters": {"molecules": "H₃PO₄ + 4 H₂O", "highest_filled_eV": -11.133}}, "mechanism": "associative: the centre takes a new group, and the bond breaks afterwards", "lowest_path_found": [{"point": "the reactants' complex", "molecules": "Si₂H₃OF₃ + H₃PO₄ + 4 H₂O", "free_energy_at_25_C_kJ_per_mol": {"ωB97M-V": 18.2, "PBE0-D3(BJ)": 20.8, "r²SCAN-D4": 16.6, "LC-ωPBE-D3(BJ)": 18.8, "ωB97M-V in C-PCM": 23.0}, "energy_without_thermal_terms_by_ωB97M-V_kJ_per_mol": -39.5, "centre": "Si2", "centre's_charge": 2.1, "centre's_neighbours": [{"atoms": "Si2–O5", "group": "O(Si), which leaves", "length_ang": 1.59, "bond_order": 0.79, "charge": -1.01, "hydrogen_bonds_accepted": 0}, {"atoms": "Si2–F1", "group": "F", "length_ang": 1.59, "bond_order": 0.65, "charge": -0.57, "hydrogen_bonds_accepted": 0, "angle_from_the_leaving_atom": 117}, {"atoms": "Si2–F3", "group": "F", "length_ang": 1.608, "bond_order": 0.62, "charge": -0.59, "hydrogen_bonds_accepted": 0, "angle_from_the_leaving_atom": 104}, {"atoms": "Si2–F4", "group": "F", "length_ang": 1.589, "bond_order": 0.65, "charge": -0.57, "hydrogen_bonds_accepted": 0, "angle_from_the_leaving_atom": 118}]}, {"point": "saddle 1", "what": "Between the two ends of its descents, Si2–O11 forms.", "unstable_mode_per_cm": "156i", "that_mode_mostly_changes": ["Si2–O11"], "free_energy_at_25_C_kJ_per_mol": {"ωB97M-V": 20.0, "PBE0-D3(BJ)": 24.2, "r²SCAN-D4": 18.2, "LC-ωPBE-D3(BJ)": 21.5, "ωB97M-V in C-PCM": 24.9}, "energy_without_thermal_terms_by_ωB97M-V_kJ_per_mol": -38.2, "centre": "Si2", "centre's_charge": 2.06, "centre's_neighbours": [{"atoms": "Si2–O5", "group": "O(Si), which leaves", "length_ang": 1.601, "bond_order": 0.77, "charge": -1.01, "hydrogen_bonds_accepted": 0}, {"atoms": "Si2–F1", "group": "F", "length_ang": 1.597, "bond_order": 0.64, "charge": -0.57, "hydrogen_bonds_accepted": 0, "angle_from_the_leaving_atom": 119}, {"atoms": "Si2–F3", "group": "F", "length_ang": 1.625, "bond_order": 0.6, "charge": -0.6, "hydrogen_bonds_accepted": 0, "angle_from_the_leaving_atom": 100}, {"atoms": "Si2–F4", "group": "F", "length_ang": 1.601, "bond_order": 0.63, "charge": -0.57, "hydrogen_bonds_accepted": 0, "angle_from_the_leaving_atom": 120}, {"atoms": "Si2–O11", "group": "O(P)", "length_ang": 2.274, "bond_order": 0.22, "charge": -0.99, "hydrogen_bonds_accepted": 1, "angle_from_the_leaving_atom": 83}]}, {"point": "intermediate 1", "what": "an adduct", "molecules": "Si₂H₆PO₅F₃ + 4 H₂O", "free_energy_at_25_C_kJ_per_mol": {"ωB97M-V": 4.3, "PBE0-D3(BJ)": 1.3, "r²SCAN-D4": -5.0, "LC-ωPBE-D3(BJ)": -1.0, "ωB97M-V in C-PCM": 9.1}, "energy_without_thermal_terms_by_ωB97M-V_kJ_per_mol": -55.2, "centre": "Si2", "centre's_charge": 2.01, "centre's_neighbours": [{"atoms": "Si2–O5", "group": "O(Si), which leaves", "length_ang": 1.641, "bond_order": 0.71, "charge": -1.02, "hydrogen_bonds_accepted": 0}, {"atoms": "Si2–F1", "group": "F", "length_ang": 1.701, "bond_order": 0.5, "charge": -0.61, "hydrogen_bonds_accepted": 1, "angle_from_the_leaving_atom": 91}, {"atoms": "Si2–F3", "group": "F", "length_ang": 1.627, "bond_order": 0.61, "charge": -0.59, "hydrogen_bonds_accepted": 0, "angle_from_the_leaving_atom": 123}, {"atoms": "Si2–F4", "group": "F", "length_ang": 1.715, "bond_order": 0.49, "charge": -0.61, "hydrogen_bonds_accepted": 1, "angle_from_the_leaving_atom": 92}, {"atoms": "Si2–O11", "group": "O(P)", "length_ang": 1.695, "bond_order": 0.6, "charge": -0.96, "hydrogen_bonds_accepted": 0, "angle_from_the_leaving_atom": 120}]}, {"point": "saddle 2", "what": "Between the two ends of its descents, Si2–O12 forms.", "unstable_mode_per_cm": "56i", "that_mode_mostly_changes": ["Si2–O12"], "free_energy_at_25_C_kJ_per_mol": {"ωB97M-V": 33.3, "PBE0-D3(BJ)": 34.7, "r²SCAN-D4": 28.8, "LC-ωPBE-D3(BJ)": 30.8, "ωB97M-V in C-PCM": 46.2}, "energy_without_thermal_terms_by_ωB97M-V_kJ_per_mol": -35.8, "centre": "Si2", "centre's_charge": 2.0, "centre's_neighbours": [{"atoms": "Si2–O5", "group": "O(Si), which leaves", "length_ang": 1.686, "bond_order": 0.64, "charge": -1.0, "hydrogen_bonds_accepted": 1}, {"atoms": "Si2–F1", "group": "F", "length_ang": 1.683, "bond_order": 0.54, "charge": -0.61, "hydrogen_bonds_accepted": 0, "angle_from_the_leaving_atom": 89}, {"atoms": "Si2–F3", "group": "F", "length_ang": 1.642, "bond_order": 0.59, "charge": -0.6, "hydrogen_bonds_accepted": 0, "angle_from_the_leaving_atom": 147}, {"atoms": "Si2–F4", "group": "F", "length_ang": 1.639, "bond_order": 0.57, "charge": -0.58, "hydrogen_bonds_accepted": 1, "angle_from_the_leaving_atom": 107}, {"atoms": "Si2–O11", "group": "O(P)", "length_ang": 1.754, "bond_order": 0.54, "charge": -0.98, "hydrogen_bonds_accepted": 0, "angle_from_the_leaving_atom": 90}, {"atoms": "Si2–O12", "group": "OH₂", "length_ang": 2.914, "bond_order": 0.06, "charge": -0.7, "hydrogen_bonds_accepted": 1, "angle_from_the_leaving_atom": 76}]}, {"point": "intermediate 2", "what": "an adduct", "molecules": "Si₂H₈PO₆F₃ + 3 H₂O", "free_energy_at_25_C_kJ_per_mol": {"ωB97M-V": 7.5, "PBE0-D3(BJ)": 12.1, "r²SCAN-D4": 3.3, "LC-ωPBE-D3(BJ)": 3.0, "ωB97M-V in C-PCM": 16.1}, "energy_without_thermal_terms_by_ωB97M-V_kJ_per_mol": -65.8, "centre": "Si2", "centre's_charge": 1.95, "centre's_neighbours": [{"atoms": "Si2–O5", "group": "O(Si), which leaves", "length_ang": 1.74, "bond_order": 0.55, "charge": -1.0, "hydrogen_bonds_accepted": 1}, {"atoms": "Si2–F1", "group": "F", "length_ang": 1.674, "bond_order": 0.53, "charge": -0.63, "hydrogen_bonds_accepted": 0, "angle_from_the_leaving_atom": 173}, {"atoms": "Si2–F3", "group": "F", "length_ang": 1.692, "bond_order": 0.51, "charge": -0.6, "hydrogen_bonds_accepted": 1, "angle_from_the_leaving_atom": 94}, {"atoms": "Si2–F4", "group": "F", "length_ang": 1.685, "bond_order": 0.52, "charge": -0.62, "hydrogen_bonds_accepted": 0, "angle_from_the_leaving_atom": 91}, {"atoms": "Si2–O11", "group": "O(P)", "length_ang": 1.815, "bond_order": 0.47, "charge": -0.96, "hydrogen_bonds_accepted": 0, "angle_from_the_leaving_atom": 90}, {"atoms": "Si2–O12", "group": "OH₂", "length_ang": 1.897, "bond_order": 0.39, "charge": -0.69, "hydrogen_bonds_accepted": 0, "angle_from_the_leaving_atom": 87}]}, {"point": "saddle 3", "what": "Between the two ends of its descents, H19 moves from O7 to O5.", "unstable_mode_per_cm": "596i", "that_mode_mostly_changes": ["O7–H19", "O5–H19"], "free_energy_at_25_C_kJ_per_mol": {"ωB97M-V": 12.9, "PBE0-D3(BJ)": 14.8, "r²SCAN-D4": 4.6, "LC-ωPBE-D3(BJ)": 6.9, "ωB97M-V in C-PCM": 22.9}, "energy_without_thermal_terms_by_ωB97M-V_kJ_per_mol": -52.9, "note": "By ωB97M-V, with the thermal terms, it lies under a neighbouring minimum, and so is no barrier from that side.", "centre": "Si2", "centre's_charge": 1.95, "centre's_neighbours": [{"atoms": "Si2–O5", "group": "OH(Si), which leaves", "length_ang": 1.817, "bond_order": 0.46, "charge": -0.9, "hydrogen_bonds_accepted": 0}, {"atoms": "Si2–F1", "group": "F", "length_ang": 1.662, "bond_order": 0.55, "charge": -0.63, "hydrogen_bonds_accepted": 0, "angle_from_the_leaving_atom": 176}, {"atoms": "Si2–F3", "group": "F", "length_ang": 1.685, "bond_order": 0.52, "charge": -0.6, "hydrogen_bonds_accepted": 1, "angle_from_the_leaving_atom": 91}, {"atoms": "Si2–F4", "group": "F", "length_ang": 1.681, "bond_order": 0.52, "charge": -0.62, "hydrogen_bonds_accepted": 0, "angle_from_the_leaving_atom": 88}, {"atoms": "Si2–O11", "group": "O(P)", "length_ang": 1.766, "bond_order": 0.52, "charge": -0.97, "hydrogen_bonds_accepted": 0, "angle_from_the_leaving_atom": 89}, {"atoms": "Si2–O12", "group": "OH₂", "length_ang": 1.897, "bond_order": 0.4, "charge": -0.69, "hydrogen_bonds_accepted": 0, "angle_from_the_leaving_atom": 88}], "other_changing_bonds": [{"atoms": "O5–H19", "length_ang": 1.172, "bond_order": 0.44}, {"atoms": "O7–H19", "length_ang": 1.243, "bond_order": 0.38}]}, {"point": "intermediate 3", "what": "an adduct", "molecules": "Si₂H₈PO₆F₃ + 3 H₂O", "free_energy_at_25_C_kJ_per_mol": {"ωB97M-V": 18.7, "PBE0-D3(BJ)": 22.5, "r²SCAN-D4": 14.1, "LC-ωPBE-D3(BJ)": 13.8, "ωB97M-V in C-PCM": 27.9}, "energy_without_thermal_terms_by_ωB97M-V_kJ_per_mol": -55.9, "centre": "Si2", "centre's_charge": 1.96, "centre's_neighbours": [{"atoms": "Si2–O5", "group": "OH(Si), which leaves", "length_ang": 1.844, "bond_order": 0.43, "charge": -0.84, "hydrogen_bonds_accepted": 0}, {"atoms": "Si2–F1", "group": "F", "length_ang": 1.656, "bond_order": 0.55, "charge": -0.62, "hydrogen_bonds_accepted": 0, "angle_from_the_leaving_atom": 173}, {"atoms": "Si2–F3", "group": "F", "length_ang": 1.682, "bond_order": 0.52, "charge": -0.6, "hydrogen_bonds_accepted": 1, "angle_from_the_leaving_atom": 92}, {"atoms": "Si2–F4", "group": "F", "length_ang": 1.676, "bond_order": 0.52, "charge": -0.62, "hydrogen_bonds_accepted": 0, "angle_from_the_leaving_atom": 86}, {"atoms": "Si2–O11", "group": "O(P)", "length_ang": 1.76, "bond_order": 0.53, "charge": -0.98, "hydrogen_bonds_accepted": 0, "angle_from_the_leaving_atom": 90}, {"atoms": "Si2–O12", "group": "OH₂", "length_ang": 1.888, "bond_order": 0.41, "charge": -0.69, "hydrogen_bonds_accepted": 0, "angle_from_the_leaving_atom": 86}]}, {"point": "saddle 4", "what": "Between the two ends of its descents, H23 moves from O15 to O12.", "unstable_mode_per_cm": "509i", "that_mode_mostly_changes": ["O12–H23", "O15–H23"], "free_energy_at_25_C_kJ_per_mol": {"ωB97M-V": 26.2, "PBE0-D3(BJ)": 33.4, "r²SCAN-D4": 22.3, "LC-ωPBE-D3(BJ)": 23.9, "ωB97M-V in C-PCM": 34.3}, "energy_without_thermal_terms_by_ωB97M-V_kJ_per_mol": -42.2, "centre": "Si2", "centre's_charge": 1.95, "centre's_neighbours": [{"atoms": "Si2–O5", "group": "OH(Si), which leaves", "length_ang": 1.91, "bond_order": 0.38, "charge": -0.83, "hydrogen_bonds_accepted": 0}, {"atoms": "Si2–F1", "group": "F", "length_ang": 1.666, "bond_order": 0.55, "charge": -0.63, "hydrogen_bonds_accepted": 0, "angle_from_the_leaving_atom": 179}, {"atoms": "Si2–F3", "group": "F", "length_ang": 1.677, "bond_order": 0.52, "charge": -0.62, "hydrogen_bonds_accepted": 0, "angle_from_the_leaving_atom": 85}, {"atoms": "Si2–F4", "group": "F", "length_ang": 1.698, "bond_order": 0.51, "charge": -0.61, "hydrogen_bonds_accepted": 1, "angle_from_the_leaving_atom": 87}, {"atoms": "Si2–O9", "group": "O(P)", "length_ang": 1.755, "bond_order": 0.51, "charge": -0.98, "hydrogen_bonds_accepted": 0, "angle_from_the_leaving_atom": 87}, {"atoms": "Si2–O15", "group": "OH₂", "length_ang": 1.786, "bond_order": 0.5, "charge": -0.77, "hydrogen_bonds_accepted": 0, "angle_from_the_leaving_atom": 88}], "other_changing_bonds": [{"atoms": "O12–H23", "length_ang": 1.216, "bond_order": 0.41}, {"atoms": "O15–H23", "length_ang": 1.201, "bond_order": 0.42}]}, {"point": "intermediate 4", "what": "an adduct", "molecules": "Si₂H₈PO₆F₃ + 3 H₂O", "free_energy_at_25_C_kJ_per_mol": {"ωB97M-V": 18.3, "PBE0-D3(BJ)": 23.9, "r²SCAN-D4": 15.1, "LC-ωPBE-D3(BJ)": 13.5, "ωB97M-V in C-PCM": 23.2}, "energy_without_thermal_terms_by_ωB97M-V_kJ_per_mol": -47.5, "centre": "Si2", "centre's_charge": 1.95, "centre's_neighbours": [{"atoms": "Si2–O5", "group": "OH(Si), which leaves", "length_ang": 1.91, "bond_order": 0.38, "charge": -0.82, "hydrogen_bonds_accepted": 0}, {"atoms": "Si2–F1", "group": "F", "length_ang": 1.683, "bond_order": 0.52, "charge": -0.62, "hydrogen_bonds_accepted": 0, "angle_from_the_leaving_atom": 84}, {"atoms": "Si2–F3", "group": "F", "length_ang": 1.678, "bond_order": 0.53, "charge": -0.64, "hydrogen_bonds_accepted": 0, "angle_from_the_leaving_atom": 89}, {"atoms": "Si2–F4", "group": "F", "length_ang": 1.694, "bond_order": 0.51, "charge": -0.6, "hydrogen_bonds_accepted": 1, "angle_from_the_leaving_atom": 176}, {"atoms": "Si2–O7", "group": "O(P)", "length_ang": 1.811, "bond_order": 0.47, "charge": -0.97, "hydrogen_bonds_accepted": 0, "angle_from_the_leaving_atom": 87}, {"atoms": "Si2–O13", "group": "OH", "length_ang": 1.731, "bond_order": 0.58, "charge": -0.87, "hydrogen_bonds_accepted": 1, "angle_from_the_leaving_atom": 89}]}, {"point": "saddle 5", "what": "Between the two ends of its descents, Si2–O5 breaks.", "unstable_mode_per_cm": "59i", "that_mode_mostly_changes": ["Si2–O5"], "free_energy_at_25_C_kJ_per_mol": {"ωB97M-V": 38.5, "PBE0-D3(BJ)": 46.9, "r²SCAN-D4": 37.1, "LC-ωPBE-D3(BJ)": 38.4, "ωB97M-V in C-PCM": 48.9}, "energy_without_thermal_terms_by_ωB97M-V_kJ_per_mol": -35.6, "centre": "Si2", "centre's_charge": 1.96, "centre's_neighbours": [{"atoms": "Si2–O5", "group": "OH(Si), which leaves", "length_ang": 2.229, "bond_order": 0.22, "charge": -0.83, "hydrogen_bonds_accepted": 1}, {"atoms": "Si2–F1", "group": "F", "length_ang": 1.649, "bond_order": 0.57, "charge": -0.62, "hydrogen_bonds_accepted": 0, "angle_from_the_leaving_atom": 175}, {"atoms": "Si2–F3", "group": "F", "length_ang": 1.674, "bond_order": 0.54, "charge": -0.61, "hydrogen_bonds_accepted": 0, "angle_from_the_leaving_atom": 83}, {"atoms": "Si2–F4", "group": "F", "length_ang": 1.686, "bond_order": 0.53, "charge": -0.61, "hydrogen_bonds_accepted": 0, "angle_from_the_leaving_atom": 81}, {"atoms": "Si2–O9", "group": "O(P)", "length_ang": 1.753, "bond_order": 0.53, "charge": -0.98, "hydrogen_bonds_accepted": 0, "angle_from_the_leaving_atom": 84}, {"atoms": "Si2–O15", "group": "OH", "length_ang": 1.718, "bond_order": 0.6, "charge": -0.85, "hydrogen_bonds_accepted": 1, "angle_from_the_leaving_atom": 86}]}, {"point": "the products' complex", "molecules": "SiH₃PO₅F₃⁻ + SiH₄O + H₃O⁺ + 2 H₂O", "free_energy_at_25_C_kJ_per_mol": {"ωB97M-V": 29.4, "PBE0-D3(BJ)": 27.5, "r²SCAN-D4": 22.2, "LC-ωPBE-D3(BJ)": 26.0, "ωB97M-V in C-PCM": 40.4}, "energy_without_thermal_terms_by_ωB97M-V_kJ_per_mol": -44.7, "centre": "Si2", "centre's_charge": 2.02, "centre's_neighbours": [{"atoms": "Si2–O5", "group": "OH(Si), which leaves", "length_ang": 3.964, "bond_order": 0, "charge": -0.88, "hydrogen_bonds_accepted": 1}, {"atoms": "Si2–F1", "group": "F", "length_ang": 1.629, "bond_order": 0.6, "charge": -0.6, "hydrogen_bonds_accepted": 0}, {"atoms": "Si2–F3", "group": "F", "length_ang": 1.685, "bond_order": 0.54, "charge": -0.64, "hydrogen_bonds_accepted": 0}, {"atoms": "Si2–F4", "group": "F", "length_ang": 1.63, "bond_order": 0.6, "charge": -0.59, "hydrogen_bonds_accepted": 0}, {"atoms": "Si2–O9", "group": "O(P)", "length_ang": 1.762, "bond_order": 0.51, "charge": -0.98, "hydrogen_bonds_accepted": 0}, {"atoms": "Si2–O15", "group": "OH", "length_ang": 1.678, "bond_order": 0.67, "charge": -0.86, "hydrogen_bonds_accepted": 2}]}], "barrier": {"at_25_C_kJ_per_mol": {"ωB97M-V": 38.5, "PBE0-D3(BJ)": 46.9, "r²SCAN-D4": 42.1, "LC-ωPBE-D3(BJ)": 39.4, "ωB97M-V in C-PCM": 48.9}, "range_over_the_methods_kJ_per_mol": 10.4, "that_range_as_percent_of_ωB97M-V's_barrier": 27, "by_ωB97M-V_it_runs": "from the separate reactants to saddle 5", "its_parts_by_ωB97M-V_kJ_per_mol": {"energy_in_a_vacuum": 8.5, "the_continuum": -44.1, "zero_point_energy": 11.1, "thermal_enthalpy": -5.0, "minus_T_times_entropy": 68.0}, "the_same_rise_by_the_structures'_B3LYP-D4_kJ_per_mol": 40.7}, "rates": [{"celsius": 25, "barrier_by_ωB97M-V_kJ_per_mol": 38.5, "log10_of_the_rate_per_second_with_1_mol_per_L_of_etchant": {"ωB97M-V": 6.0, "PBE0-D3(BJ)": 4.6, "r²SCAN-D4": 5.4, "LC-ωPBE-D3(BJ)": 5.9, "ωB97M-V in C-PCM": 4.2}, "log10_of_the_dilute_rate_constant_from_the_separate_reactants_by_ωB97M-V_L_per_mol_s": 6.0}, {"celsius": 80, "barrier_by_ωB97M-V_kJ_per_mol": 50.8, "log10_of_the_rate_per_second_with_1_mol_per_L_of_etchant": {"ωB97M-V": 5.4, "PBE0-D3(BJ)": 4.1, "r²SCAN-D4": 5.6, "LC-ωPBE-D3(BJ)": 5.4, "ωB97M-V in C-PCM": 3.8}}, {"celsius": 160, "barrier_by_ωB97M-V_kJ_per_mol": 68.3, "log10_of_the_rate_per_second_with_1_mol_per_L_of_etchant": {"ωB97M-V": 4.7, "PBE0-D3(BJ)": 3.7, "r²SCAN-D4": 4.9, "LC-ωPBE-D3(BJ)": 4.7, "ωB97M-V in C-PCM": 3.5}}], "another_path": {"mechanism": "associative: the centre takes a new group, and the bond breaks afterwards", "points": ["the reactants' complex", "saddle 1", "intermediate 1", "saddle 2", "intermediate 2", "saddle 3", "intermediate 3", {"point": "saddle 6", "what": "Between the two ends of its descents, Si2–O5 breaks and H29 moves from O15 to O13.", "unstable_mode_per_cm": "65i", "that_mode_mostly_changes": ["Si2–O5"], "free_energy_at_25_C_kJ_per_mol": {"ωB97M-V": 45.2, "PBE0-D3(BJ)": 46.0, "r²SCAN-D4": 37.9, "LC-ωPBE-D3(BJ)": 41.9, "ωB97M-V in C-PCM": 55.5}, "energy_without_thermal_terms_by_ωB97M-V_kJ_per_mol": -21.3, "centre": "Si2", "centre's_charge": 2.01, "centre's_neighbours": [{"atoms": "Si2–O5", "group": "OH(Si), which leaves", "length_ang": 3.012, "bond_order": 0.04, "charge": -0.87, "hydrogen_bonds_accepted": 1}, {"atoms": "Si2–F1", "group": "F", "length_ang": 1.652, "bond_order": 0.58, "charge": -0.6, "hydrogen_bonds_accepted": 0, "angle_from_the_leaving_atom": 72}, {"atoms": "Si2–F3", "group": "F", "length_ang": 1.676, "bond_order": 0.55, "charge": -0.62, "hydrogen_bonds_accepted": 0, "angle_from_the_leaving_atom": 90}, {"atoms": "Si2–F4", "group": "F", "length_ang": 1.623, "bond_order": 0.6, "charge": -0.6, "hydrogen_bonds_accepted": 0, "angle_from_the_leaving_atom": 172}, {"atoms": "Si2–O9", "group": "O(P)", "length_ang": 1.746, "bond_order": 0.54, "charge": -0.98, "hydrogen_bonds_accepted": 0, "angle_from_the_leaving_atom": 77}, {"atoms": "Si2–O15", "group": "OH", "length_ang": 1.698, "bond_order": 0.63, "charge": -0.83, "hydrogen_bonds_accepted": 1, "angle_from_the_leaving_atom": 76}], "other_changing_bonds": [{"atoms": "O13–H29", "length_ang": 1.054, "bond_order": 0.6}, {"atoms": "O15–H29", "length_ang": 1.441, "bond_order": 0.23}]}, "the products' complex"], "barrier_at_25_C_kJ_per_mol": {"ωB97M-V": 45.2, "PBE0-D3(BJ)": 46.0, "r²SCAN-D4": 42.9, "LC-ωPBE-D3(BJ)": 43.0, "ωB97M-V in C-PCM": 55.5}}, "net_reaction": {"about": "That bond's reaction with the neutral reagent, between separate molecules in the continuum with no explicit water, each at 1 mol/L but for water, which is pure. Against eight measured equilibria, ωB97M-V's net reactions are 28 kJ/mol (109%) too favourable for the four in which HF replaces a borate's OH, and 6 (47%) off on average for the rest.", "smiles": "F[Si](F)(F)O[SiH3] + O=P(O)(O)O >> O=P(O)(O)O[Si](F)(F)F + O[SiH3]", "free_energy_at_25_C_kJ_per_mol": {"ωB97M-V": 25.9, "PBE0-D3(BJ)": 25.7, "r²SCAN-D4": 24.9, "LC-ωPBE-D3(BJ)": 26.6, "CCSD(T)": 26.6, "ωB97M-V in C-PCM": 27.4}, "energy_without_thermal_terms_by_ωB97M-V_kJ_per_mol": 24.5}, "other_saddles_or_held_points": {"about": "These are the structures' own B3LYP-D4 energies, with no thermal terms, above the reactants' complex. None is on the paths above.", "list": [{"between": ["intermediate 1", "an adduct"], "is_a_saddle": true, "energy_kJ_per_mol": 7.7, "changing_bonds_ang": ["O–H 1.16", "O–H 1.26", "O–H 1.03", "O–H 1.55"]}, {"between": ["the products' complex", "an adduct"], "is_a_saddle": true, "energy_kJ_per_mol": 25.4, "changing_bonds_ang": ["Si–O 2.33"]}]}, "starts_in_the_search": 9388, "series": ["Si–OSiH₃, with OH or F on the centre, in which what changes is the number of F groups on the centre", "Si–OSiH₃, with F or OSiH₃ on the centre, in which what changes is the number of OSiH₃ groups on the centre", "SiF₃ bound to another Si through O, in which what changes is the group that leaves", "Si–OSiH₃, with F or CH₃ on the centre, in which what changes is the number of CH₃ groups on the centre", "SiF₃ bound to SiH₃ through a bridge, in which what changes is the bridge", "SiF₃–OSiH₃ with each etchant"], "structures_ang": {"the separate cluster": ["F -0.840 -1.371 2.127", "Si -1.008 -0.107 1.184", "F -0.867 1.173 2.108", "F -2.503 -0.129 0.655", "O 0.038 -0.112 0.014", "Si 1.081 0.096 -1.262", "H 1.416 1.532 -1.351", "H 0.395 -0.367 -2.486", "H 2.287 -0.714 -0.989"], "the reactants' complex": ["F 1.375 0.093 -2.620", "Si 2.030 1.080 -1.559", "F 3.323 1.588 -2.369", "F 1.213 2.437 -1.426", "O 2.631 0.433 -0.238", "Si 2.333 -0.529 1.091", "O -1.036 2.393 0.732", "P -1.232 0.924 0.255", "O -2.463 1.072 -0.701", "O -1.672 0.121 1.532", "O -0.047 0.289 -0.403", "O -0.671 -2.219 -1.264", "O -2.972 -1.022 -2.124", "O 1.094 3.111 1.997", "O -1.459 -2.453 1.347", "H 1.504 0.186 2.080", "H 1.711 -1.801 0.676", "H 3.669 -0.795 1.671", "H -0.178 2.620 1.233", "H -2.694 0.243 -1.256", "H -0.278 -1.339 -1.048", "H -0.005 -2.708 -1.768", "H -1.574 -0.894 1.479", "H -3.747 -1.510 -1.803", "H -2.195 -1.599 -1.920", "H 1.362 2.462 2.669", "H 1.856 3.177 1.399", "H -0.752 -2.797 1.915", "H -1.129 -2.564 0.422"], "saddle 1": ["F 2.022 -0.960 -1.222", "Si 2.204 0.390 -0.389", "F 3.826 0.466 -0.446", "F 2.074 0.221 1.197", "O 1.824 1.782 -1.083", "Si 0.588 2.652 -1.777", "O -1.043 1.618 1.619", "P -1.036 0.255 0.872", "O -2.516 0.167 0.384", "O -0.777 -0.845 1.955", "O -0.054 0.151 -0.266", "O -0.583 -2.375 -1.473", "O -3.189 -1.984 -0.834", "O 1.107 2.793 2.399", "O 0.113 -3.093 1.083", "H 1.244 3.794 -2.454", "H -0.126 1.824 -2.772", "H -0.338 3.154 -0.743", "H -0.159 2.043 1.903", "H -2.804 -0.705 -0.078", "H -0.272 -1.462 -1.296", "H -0.193 -2.640 -2.319", "H -0.040 -3.010 0.111", "H -3.484 -2.678 -0.223", "H -2.300 -2.275 -1.157", "H 1.846 2.165 2.448", "H 1.390 3.462 1.755", "H -0.397 -1.737 1.619", "H 1.074 -3.171 1.187"], "intermediate 1": ["F 0.106 0.182 -2.545", "Si 0.716 1.122 -1.266", "F 0.864 2.375 -2.294", "F 1.286 2.140 -0.008", "O 1.922 0.040 -1.003", "Si 3.198 -0.099 0.039", "O -1.607 2.035 1.692", "P -1.402 0.721 0.917", "O -2.808 0.145 0.719", "O -0.469 -0.192 1.741", "O -0.777 0.947 -0.482", "O -0.741 -2.273 -1.769", "O -3.224 -1.644 -0.940", "O 0.453 3.364 2.267", "O 0.037 -2.461 0.824", "H 2.734 -0.124 1.445", "H 3.868 -1.381 -0.281", "H 4.155 1.018 -0.151", "H -0.767 2.580 1.987", "H -2.976 -0.620 -0.013", "H -0.384 -1.454 -2.175", "H -0.583 -2.986 -2.406", "H -0.163 -2.454 -0.147", "H -3.741 -1.305 -1.687", "H -2.348 -1.925 -1.320", "H 0.901 3.057 3.072", "H 1.007 3.051 1.522", "H -0.229 -1.146 1.354", "H 0.970 -2.714 0.906"], "saddle 2": ["F 0.271 2.282 2.174", "Si 0.810 0.861 1.451", "F 2.255 1.601 1.203", "F 0.969 0.035 2.857", "O -0.751 0.579 0.877", "Si -2.144 1.488 0.969", "O -0.582 -1.704 -0.339", "P 1.006 -1.649 -0.411", "O 1.491 -1.579 -1.822", "O 1.548 -2.950 0.265", "O 1.425 -0.442 0.451", "O 0.752 2.274 -1.097", "O 0.476 0.488 -2.957", "O 1.282 -2.817 2.843", "O -1.877 -0.507 -2.690", "H -1.957 2.809 0.330", "H -3.160 0.714 0.218", "H -2.584 1.652 2.373", "H -0.899 -0.893 0.157", "H 0.972 -0.327 -2.576", "H 1.426 -2.968 1.277", "H 1.636 2.675 -1.080", "H 0.137 3.022 -1.170", "H 0.589 1.232 -2.268", "H -0.508 0.199 -2.918", "H 0.475 -3.239 3.179", "H 1.148 -1.861 2.989", "H -1.644 -1.073 -1.927", "H -2.562 0.096 -2.358"], "intermediate 2": ["F 2.151 1.802 1.015", "Si 0.612 1.147 1.069", "F 0.894 0.394 2.558", "F 0.012 2.534 1.813", "O -0.996 0.504 0.903", "Si -2.428 1.102 1.474", "O -0.714 -1.668 -0.389", "P 0.850 -1.653 -0.329", "O 1.423 -1.981 -1.719", "O 1.375 -2.803 0.564", "O 1.287 -0.291 0.191", "O 0.351 1.980 -0.615", "O 0.770 -0.476 -3.618", "O 1.163 -2.265 3.038", "O -1.266 0.859 -2.353", "H -2.411 1.249 2.949", "H -2.767 2.402 0.848", "H -3.462 0.106 1.100", "H -1.050 -0.845 0.110", "H 1.162 -1.345 -2.514", "H 1.307 -2.636 1.587", "H 1.166 2.192 -1.100", "H -0.293 1.557 -1.264", "H 1.479 0.156 -3.820", "H 0.023 0.067 -3.266", "H 1.086 -1.286 2.994", "H 1.977 -2.441 3.536", "H -1.872 1.460 -2.816", "H -1.828 0.179 -1.946"], "saddle 3": ["F 2.289 1.804 0.905", "Si 0.771 1.131 0.971", "F 1.056 0.406 2.465", "F 0.125 2.514 1.676", "O -0.915 0.455 0.925", "Si -2.320 1.126 1.559", "O -0.737 -1.548 -0.378", "P 0.791 -1.640 -0.398", "O 1.364 -2.010 -1.784", "O 1.332 -2.785 0.507", "O 1.344 -0.280 0.077", "O 0.425 1.926 -0.716", "O 0.879 -0.451 -3.719", "O 0.893 -2.278 2.986", "O -1.202 0.656 -2.325", "H -2.173 1.335 3.014", "H -2.641 2.393 0.869", "H -3.369 0.119 1.286", "H -0.977 -0.543 0.314", "H 1.177 -1.363 -2.577", "H 1.174 -2.646 1.512", "H 0.190 2.868 -0.672", "H -0.242 1.480 -1.332", "H 1.593 0.195 -3.836", "H 0.109 0.065 -3.382", "H 0.955 -1.300 2.959", "H 1.605 -2.567 3.579", "H -2.014 1.090 -2.631", "H -1.480 -0.150 -1.852"], "intermediate 3": ["F 2.292 1.770 1.034", "Si 0.768 1.123 1.052", "F 0.935 0.397 2.560", "F 0.094 2.493 1.743", "O -0.965 0.513 0.891", "Si -2.386 1.230 1.495", "O -0.720 -1.496 -0.539", "P 0.778 -1.640 -0.364", "O 1.534 -1.975 -1.679", "O 1.184 -2.836 0.555", "O 1.340 -0.331 0.241", "O 0.488 1.924 -0.635", "O 1.154 -0.384 -3.649", "O 0.703 -2.301 3.030", "O -1.028 0.674 -2.342", "H -2.265 1.381 2.956", "H -2.614 2.520 0.818", "H -3.442 0.257 1.145", "H -1.040 -0.364 0.317", "H 1.400 -1.330 -2.471", "H 0.970 -2.689 1.546", "H 1.308 2.140 -1.111", "H -0.139 1.485 -1.301", "H 1.865 0.272 -3.728", "H 0.361 0.122 -3.357", "H 0.729 -1.321 2.993", "H -0.201 -2.523 3.304", "H -1.873 1.050 -2.633", "H -1.232 -0.161 -1.871"], "saddle 4": ["F -2.707 -1.289 0.229", "Si -1.439 -0.413 0.862", "F -2.346 0.194 2.135", "F -0.924 -1.732 1.798", "O 0.007 0.573 1.628", "Si 0.053 1.248 3.185", "O 0.476 -2.256 -2.394", "P 0.518 -2.011 -0.935", "O -0.337 -0.850 -0.433", "O 1.981 -1.599 -0.431", "O 0.112 -3.322 -0.143", "O -0.184 1.860 -1.691", "O -0.087 0.136 -3.706", "O 1.893 1.167 -0.037", "O -1.826 1.022 -0.128", "H -0.880 2.389 3.272", "H 1.449 1.709 3.342", "H -0.275 0.198 4.165", "H 0.767 0.822 0.996", "H 2.644 1.691 0.284", "H 2.708 -2.144 -0.779", "H 0.672 1.728 -1.214", "H -1.025 1.454 -0.912", "H -0.203 -3.118 0.765", "H -0.942 0.050 -4.155", "H 2.239 0.277 -0.259", "H -0.161 1.223 -2.471", "H -2.271 1.745 0.339", "H 0.088 -0.751 -3.311"], "intermediate 4": ["F -1.581 -1.219 1.849", "Si -0.003 -1.181 1.265", "F 0.613 -1.380 2.813", "F -0.016 -2.848 0.964", "O -0.136 0.698 1.581", "Si -1.524 1.522 2.108", "O -0.700 -0.860 -0.375", "P -0.247 -0.552 -1.794", "O 1.287 -0.265 -1.777", "O -0.588 -1.732 -2.740", "O -0.982 0.649 -2.422", "O -0.314 -3.955 -1.517", "O 1.575 -0.924 0.603", "O -0.386 2.920 -1.507", "O 1.545 2.258 0.361", "H -1.859 1.075 3.472", "H -1.115 2.944 2.110", "H -2.639 1.314 1.165", "H -0.754 1.595 -2.035", "H 1.647 -0.488 -0.833", "H -0.464 -2.664 -2.306", "H -0.178 -3.650 -0.592", "H 0.500 -4.428 -1.755", "H 1.973 2.941 0.903", "H 2.307 -0.901 1.234", "H -1.129 3.326 -1.033", "H 0.316 2.777 -0.829", "H 0.583 1.266 1.147", "H 2.268 1.762 -0.060"], "saddle 5": ["F -3.078 -1.225 0.302", "Si -1.684 -0.473 0.760", "F -2.304 0.288 2.115", "F -1.161 -1.744 1.738", "O 0.233 0.401 1.488", "Si 0.393 0.945 3.083", "O 0.894 -2.324 -2.092", "P 0.430 -2.133 -0.699", "O -0.690 -1.088 -0.547", "O 1.618 -1.678 0.247", "O -0.089 -3.526 -0.138", "O -0.286 1.653 -2.008", "O 0.097 -0.246 -3.670", "O 1.697 1.798 -0.283", "O -1.856 0.958 -0.174", "H 1.827 1.254 3.283", "H -0.034 -0.154 3.966", "H -0.413 2.166 3.297", "H 0.701 0.970 0.813", "H 1.995 2.683 -0.014", "H 1.336 -1.014 0.917", "H 0.557 1.766 -1.477", "H -0.985 1.348 -1.295", "H -0.506 -3.442 0.742", "H 0.432 -1.030 -3.165", "H 2.506 1.294 -0.471", "H -0.128 0.886 -2.683", "H -2.289 1.696 0.278", "H 0.789 -0.031 -4.314"], "the products' complex": ["F -2.976 -1.186 0.809", "Si -1.851 -0.011 0.875", "F -2.965 1.054 1.557", "F -0.970 0.026 2.247", "O 1.998 0.869 1.223", "Si 1.649 1.976 2.420", "O 1.034 -2.523 -0.994", "P 0.409 -2.146 0.311", "O -0.674 -1.082 0.119", "O 1.429 -1.657 1.396", "O -0.210 -3.464 0.936", "O 0.859 -0.707 -2.769", "O -1.644 -0.213 -2.978", "O 1.016 1.380 -1.212", "O -1.610 1.016 -0.430", "H 2.754 2.960 2.533", "H 1.531 1.217 3.684", "H 0.393 2.695 2.106", "H 1.725 1.098 0.292", "H 0.055 1.377 -0.977", "H 1.676 -0.674 1.350", "H 0.957 -1.483 -2.095", "H 1.074 0.128 -2.237", "H -0.589 -3.365 1.828", "H -0.151 -0.605 -2.943", "H 1.202 2.251 -1.599", "H -2.232 -0.984 -2.946", "H -2.144 1.825 -0.403", "H -1.743 0.227 -2.103"], "saddle 6": ["F -1.235 -1.791 1.668", "Si -1.731 -0.303 1.147", "F -1.806 0.170 2.752", "F -3.328 -0.466 0.908", "O 1.277 -0.302 1.309", "Si 1.790 -0.309 2.890", "O -0.238 -1.529 -2.636", "P -0.479 -1.864 -1.208", "O -1.242 -0.741 -0.472", "O 0.832 -2.174 -0.402", "O -1.333 -3.203 -1.163", "O 0.582 1.021 -2.765", "O -1.225 2.293 -1.552", "O 2.016 1.533 -0.413", "O -1.297 1.284 0.729", "H 3.273 -0.297 2.955", "H 1.266 -1.551 3.497", "H 1.266 0.879 3.607", "H 1.565 0.436 0.685", "H 1.607 1.335 -1.285", "H 1.065 -1.495 0.316", "H 0.841 1.321 -3.650", "H -0.512 1.782 -2.115", "H -1.501 -3.550 -0.269", "H -2.092 2.166 -1.977", "H 2.973 1.498 -0.566", "H 0.312 0.064 -2.838", "H -1.380 1.936 1.440", "H -1.264 1.857 -0.593"]}, "run_times": ["search by a learned potential (OrbMol-v2) plus a model of solvation (29 atoms): 935 s on 32 vCPUs (AMD EPYC).", "convergence of saddles, with the descents to their ends, by B3LYP-D4 in C-PCM water, in PySCF, 8 runs (29 atoms): 741 to 1,192 s each on 16 vCPUs (AMD EPYC, Intel Xeon).", "relaxation of the lowest candidates by B3LYP-D4 in C-PCM water, in PySCF, 7 runs (29 atoms): 552 to 832 s each on 16 vCPUs (AMD EPYC, Intel Xeon).", "vibrations by B3LYP-D4 in C-PCM water, in PySCF, 13 runs (29 atoms): 655 to 2,868 s each on 32 vCPUs (AMD EPYC, Intel Xeon).", "def2-TZVPD single points in PySCF, in four functionals in SMD water, and in ωB97M-V also in C-PCM and a vacuum, 14 runs (29 atoms): 597 to 1,356 s each on 8 vCPUs (AMD EPYC, Intel Xeon).", "search by a learned potential (OrbMol-v2) plus a model of solvation, 3 runs (6 to 9 atoms): 18 to 175 s each on 4 vCPUs (AMD EPYC).", "relaxation of the lowest candidates by B3LYP-D4 in C-PCM water, in PySCF, 4 runs (6 to 11 atoms): 17 to 437 s each on 4 vCPUs (AMD EPYC).", "vibrations by B3LYP-D4 in C-PCM water, in PySCF, 3 runs (6 to 9 atoms): 21 to 130 s each on 4 vCPUs (AMD EPYC).", "search by a learned potential (OrbMol-v2) plus a model of solvation, 2 runs (11 to 20 atoms): 78 to 636 s each on 16 vCPUs (Intel Xeon).", "relaxation of the lowest candidates by B3LYP-D4 in C-PCM water, in PySCF (20 atoms): 182 s on 8 vCPUs (AMD EPYC).", "vibrations by B3LYP-D4 in C-PCM water, in PySCF, 2 runs (11 to 20 atoms): 85 to 343 s each on 16 vCPUs (AMD EPYC).", "def2-TZVPD single points in PySCF, in four functionals in SMD water, and in ωB97M-V also in C-PCM and a vacuum, 5 runs (6 to 20 atoms): 39 to 464 s each on 4 vCPUs (AMD EPYC, Intel Xeon)."]}